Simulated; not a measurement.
{"formula": "La3YSn12", "space_group": "P4/mmm", "property": "orbital make-up of the electronic states", "method": {"name": "r²SCAN, with Löwdin's projections of the states", "program": "our DFT code", "known_error": "In our tests on 61 crystals, our DFT code and VASP agreed within 0.05 eV on a centre and 1 point on a share nine times in ten, but another choice of orbitals often changes a share by 10 to 60% of itself, and typically moves a centre by 0.1 eV, or by 0.3 for an early metal's d and 0.7 for a metal's p."}, "notes": ["Our DFT code projects the states on free atoms' orbitals, made orthogonal by Löwdin's method, and our own script averages over energy, so counts and shares are approximate.", "A shell's centre is the mean energy of the middle 80% of its filled states, over all its element's atoms, and its marks are the means around their 10% and 90% points. Its count includes its share of the bonds, so a formally empty shell has one too.", "Energies are from the Fermi level, and states are counted down to −12 eV, or −17 for La 5d, Y 4d, Sn 5s and Sn 5p. A shell may have gaps between its marks, so its centre is a mean and needn't be a level. Weight in a distant band can pull a mark far out, and the centre too.", "Densities of states are of both spins, and are converged to about 5%, except beside narrow peaks and in dips. Those at the Fermi level are averaged over about 0.1 eV, so beside a steep edge they take in its tail.", "The rest of the states lies in shells that aren't named, such as most elements' outer s, or in no orbital, as between the atoms. Most metals' empty p shells aren't projected on, so their neighbours' counts and shares take in part of that weight.", "The d shells of La and Y are wide enough to take in part of the neighbours' states, so their weight in the filled states and at the Fermi level can be too high.", "The f shell of La is empty in the free atom, so its count is mixed in from other states, and its weight in the filled states and at the Fermi level depends much on the projection.", "These states are calculated without spin–orbit coupling, which would split Sn 5p.", "The remaining notes are on the crystal's structure and ground state.", "r²SCAN puts grey tin, the reference for Sn, about 0.1 eV per atom too far below white tin, the metal (against the real difference in Mehl et al., arXiv:2010.07168). So a metal's formation energy can be about 0.1 eV too high for each Sn atom, as our fit to measured intermetallics also finds, with a wide scatter. That changes its energy above the hull only where elemental Sn is a competing phase."], "structure": {"cell": {"a": 4.79, "c": 18.964}, "sites": [["La", "1a", 0, 0, 0], ["La", "2g", 0, 0, 0.2525], ["Y", "1b", 0, 0, 0.5], ["Sn", "1c", 0.5, 0.5, 0], ["Sn", "1d", 0.5, 0.5, 0.5], ["Sn", "2h", 0.5, 0.5, 0.2525], ["Sn", "4i", 0, 0.5, 0.1265], ["Sn", "4i", 0, 0.5, 0.3798]], "relaxed_in": "r²SCAN", "starting_structure": "a calculated one from the Alexandria database"}, "values": {"filled_shells": {"La 5d": {"electrons_per_atom": 2.4, "centre_eV": -2.99, "lower_mark_eV": -7.5, "upper_mark_eV": -0.7}, "La 4f": {"electrons_per_atom": 0.2, "centre_eV": -1.19, "lower_mark_eV": -4.3, "upper_mark_eV": -0.1}, "Y 4d": {"electrons_per_atom": 2.2, "centre_eV": -2.87, "lower_mark_eV": -7.5, "upper_mark_eV": -0.6}, "Sn 5s": {"electrons_per_atom": 1.5, "centre_eV": -7.09, "lower_mark_eV": -9.6, "upper_mark_eV": -2.6}, "Sn 5p": {"electrons_per_atom": 2.4, "centre_eV": -2.9, "lower_mark_eV": -7.4, "upper_mark_eV": -0.7}}, "states_at_the_fermi_level_per_eV_per_atom": 0.64, "mean_states_per_eV_per_atom_in_ranges_from_the_fermi_level": {"−1.5 to 0 eV": 0.46, "−0.3 to 0 eV": 0.52, "0 to 0.3 eV": 0.57, "0 to 1.5 eV": 0.6}, "shares_at_the_fermi_level_percent": {"Sn 5p": 57, "La 5d": 15, "Sn 5s": 11, "La 4f": 7, "Y 4d": 5, "the rest": 5}, "states_at_the_fermi_level_per_eV_per_atom_of_its_element": {"La 5d": 0.51, "La 4f": 0.25, "Y 4d": 0.53, "Sn 5s": 0.094, "Sn 5p": 0.49}}, "ground_state": {"method": "r²SCAN", "program": "our DFT code", "energy_above_hull_meV_per_atom": 20, "magnetic_order": "none"}, "notes_on_the_results": {"notes": ["Within 1.5 eV of the Fermi level the density of states, per eV and atom and averaged over about 0.1 eV, is highest (0.72) at +0.60 eV. Within 1.5 eV of the Fermi level it is lowest (0.27) at −0.60 eV."]}, "run_times": {"this_property": ["Our DFT code, r²SCAN single point with density of states (16 atoms, 192 k-points, 784-point k-mesh for the density of states): 46 s on 16 vCPUs (AMD EPYC)."]}}